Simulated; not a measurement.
{"formula": "TlHSO4", "space_group": "P2_1/m", "property": "electric field gradients and quadrupole couplings", "method": {"name": "r²SCAN", "program": "dft", "known_error": "In our tests on 74 crystals, 83 quadrupole couplings of various elements lay typically 10% from the measured ones, and within 25% four times in five, though small ones can be far off."}, "notes": ["The gradients are for atoms at rest. Vzz is the tensor's principal value of largest size. A coupling is the size of eQVzz/h, for the isotope's tabulated quadrupole moment Q (Stone, IAEA, INDC(NDS)-0833, 2021). A site's number counts its element's sites in the structure's order.", "Spin–orbit coupling is left out, which can move the gradients at and beside Tl. In our tests it moved some heavy elements' by next to nothing, and Bi's in Bi₂Se₃ by over half.", "We haven't compared a gradient at Tl with measurement, so the known error doesn't cover it.", "Our tests had no ²H. Where water or a CH₃, NH₃ or NH₄ group turns, a measured coupling is an average, and can be far smaller.", "The remaining notes are on the crystal's structure and ground state.", "The gap in r²SCAN is typically 20 to 30% too narrow, by our tests.", "With spin–orbit coupling a gap in r²SCAN is usually too narrow, so it needn't be nearer the real one than the gap without."], "caution": "Some of these results are doubtful; see the notes after them.", "values": {"sites": {"Tl": {"Vzz_1e21_V_per_m2": -2.98, "asymmetry": 0.33}, "H": {"Vzz_1e21_V_per_m2": 0.45, "asymmetry": 0.81, "isotope": "2H", "quadrupole_coupling_size_MHz": 0.031, "highest_NQR_line_MHz": 0.03}, "S": {"Vzz_1e21_V_per_m2": -3.88, "asymmetry": 0.79, "isotope": "33S", "quadrupole_coupling_size_MHz": 6.51, "highest_NQR_line_MHz": 3.58}, "O1": {"Vzz_1e21_V_per_m2": 12.6, "asymmetry": 0.05, "Vzz_axis": "towards a neighbouring S", "isotope": "17O", "quadrupole_coupling_size_MHz": 7.8, "highest_NQR_line_MHz": 2.34}, "O2": {"Vzz_1e21_V_per_m2": 12.9, "asymmetry": 0.04, "Vzz_axis": "towards a neighbouring S", "isotope": "17O", "quadrupole_coupling_size_MHz": 7.99, "highest_NQR_line_MHz": 2.4}, "O3": {"Vzz_1e21_V_per_m2": 13.8, "asymmetry": 0.51, "Vzz_axis": "towards a neighbouring S", "isotope": "17O", "quadrupole_coupling_size_MHz": 8.56, "highest_NQR_line_MHz": 2.45}}}, "structure": {"cell": {"a": 5.257, "b": 5.668, "c": 6.846, "beta": 101.34}, "sites": [["Tl", "2e", 0.4928, 0.25, 0.7085], ["H", "2a", 0, 0, 0], ["S", "2e", 0.9699, 0.25, 0.2576], ["O", "2e", 0.2532, 0.25, 0.3059], ["O", "2e", 0.842, 0.25, 0.4257], ["O", "4f", 0.1214, 0.5355, 0.8715]], "relaxed_in": "r²SCAN", "starting_structure": "a calculated one, made by putting other elements into a structure from the Materials Project or the Crystallography Open Database and relaxing it with the learned potential PET-OMat"}, "ground_state": {"method": "r²SCAN", "program": "dft", "energy_above_hull_meV_per_atom": 12, "magnetic_order": "none"}, "notes_on_the_results": {"notes": ["By Löwdin's projections, O1's p orbital along the axis of Vzz holds 1.44 electrons, and the two across it 1.76 each on average; O2's p orbital along the axis of Vzz holds 1.44 electrons, and the two across it 1.76 each on average; O3's p orbital along the axis of Vzz holds 1.42 electrons, and the two across it 1.78 each on average. These counts move charge from anions to cations, so they compare only between sites with like neighbours, and to about 0.03 electron. In our tests such counts followed large changes of a gradient, but not always those of about 10%.", "Where the asymmetry is near 1, Vzz's sign and axis say little.", "The remaining notes are on the crystal's structure and ground state.", "The crystal lies 12 meV per atom above another structure of this formula, one built by analogy with a form of CsHSO₄, in space group P2_1/c."]}, "run_times": {"this_property": ["r²SCAN single point with electric field gradients (14 atoms, 200 k-points): 22 s on 4 vCPUs (Intel Xeon).", "r²SCAN single point (14 atoms, 200 k-points): 27 s on 4 vCPUs (Intel Xeon).", "Together these used 3.3 vCPU-minutes."]}}